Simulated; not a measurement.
{"formula": "Cu2ZnAl", "space_group": "Pmm2", "property": "orbital make-up of the electronic states", "method": {"name": "r²SCAN, with Löwdin's projections of the states", "program": "our DFT code", "known_error": "In our tests on 61 crystals, our DFT code and VASP agreed within 0.05 eV on a centre and 1 point on a share nine times in ten, but another choice of orbitals often changes a share by 10 to 60% of itself, and typically moves a centre by 0.1 eV, or by 0.3 for an early metal's d and 0.7 for a metal's p."}, "notes": ["Our DFT code projects the states on free atoms' orbitals, made orthogonal by Löwdin's method, and our own script averages over energy, so counts and shares are approximate.", "A shell's centre is the mean energy of the middle 80% of its filled states, over all its element's atoms, and its marks are the means around their 10% and 90% points. Its count includes its share of the bonds, so a formally empty shell has one too.", "In our tests against measurement (in arXiv:1505.05245 and arXiv:2007.11150), r²SCAN put the d states of Zn and Cd 1.6 to 3.2 eV too high.", "Energies are from the Fermi level, and states are counted down to −12 eV, or −17 for Zn 3d and Al 3p. A shell may have gaps between its marks, so its centre is a mean and needn't be a level. Weight in a distant band can pull a mark far out, and the centre too.", "Densities of states are of both spins, and are converged to about 5%, except beside narrow peaks and in dips. Those at the Fermi level are averaged over about 0.1 eV, so beside a steep edge they take in its tail."], "caution": "Some of these results are doubtful; see the notes after them.", "values": {"filled_shells": {"Cu 3d": {"electrons_per_atom": 9.8, "centre_eV": -3.74, "lower_mark_eV": -4.9, "upper_mark_eV": -2.8}, "Zn 3d": {"electrons_per_atom": 10.0, "centre_eV": -7.9, "lower_mark_eV": -8.3, "upper_mark_eV": -7.2}, "Al 3p": {"electrons_per_atom": 2.9, "centre_eV": -4.27, "lower_mark_eV": -8.4, "upper_mark_eV": -0.9}}, "states_at_the_fermi_level_per_eV_per_atom": 0.22, "mean_states_per_eV_per_atom_in_ranges_from_the_fermi_level": {"−1.5 to 0 eV": 0.29, "−0.3 to 0 eV": 0.24, "0 to 0.3 eV": 0.21, "0 to 1.5 eV": 0.18}, "shares_at_the_fermi_level_percent": {"Al 3p": 30, "Cu 3d": 15, "Zn 3d": 1, "the rest": 54}, "states_at_the_fermi_level_per_eV_per_atom_of_its_element": {"Cu 3d": 0.068, "Zn 3d": 0.008, "Al 3p": 0.27}}, "structure": {"cell": {"a": 2.724, "b": 4.205, "c": 4.439}, "sites": [["Cu", "1a", 0, 0, 0], ["Cu", "1b", 0, 0.5, 0.3632], ["Zn", "1c", 0.5, 0, 0.491], ["Al", "1d", 0.5, 0.5, 0.8742]], "relaxed_in": "r²SCAN", "starting_structure": "a calculated one from the Alexandria database"}, "ground_state": {"method": "r²SCAN", "program": "our DFT code", "energy_above_hull_meV_per_atom": 13, "magnetic_order": "none"}, "notes_on_the_results": {"notes": ["Within 1.5 eV of the Fermi level the density of states, per eV and atom and averaged over about 0.1 eV, is highest (0.34) at the lower end of that range. Within 1.5 eV of the Fermi level it is lowest (0.14) at +1.20 eV.", "The rest of the states lies in shells that aren't named, such as most elements' outer s, or in no orbital, as between the atoms. At the Fermi level it is so large that the named shells are a poor description. Most metals' empty p shells aren't projected on, so their neighbours' counts and shares take in part of that weight."]}, "run_times": {"this_property": ["Our DFT code, r²SCAN single point with density of states (4 atoms, 936 k-points, 5,760-point k-mesh for the density of states): 50 s on 4 vCPUs (AMD EPYC)."]}}